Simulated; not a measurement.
{"formula": "Rb3NaPd2As2", "space_group": "Pm", "property": "magnetic ground state among collinear orders", "method": {"name": "r²SCAN+rVV10", "program": "dft", "known_error": "On metals with no moment on V to Ni or in an f shell in our tests, it told rightly whether a magnet has a net moment or is an antiferromagnet in 4 of 7, gave moments to 7 of 18 that have no magnetic order, and made weak magnets' moments several times too large. Its competing phases and elements may have used any of our builds. Put on one zero, their energies agreed within 0.13 meV per atom in nine of ten, but about one magnetic run in fifty ended in another state."}, "notes": ["The moments are spins alone, and a site's is that within a sphere whose radius is about 0.4 of its atom's shortest bond.", "A label such as As1 counts that element's sites, in the structure's order."], "caution": "Some of these results are doubtful; see the notes after them.", "values": {"magnetic_order": "ferromagnetic", "kind_of_order_is_decided_in_this_method": false, "net_moment_μB_per_formula_unit": 0.44, "magnetisation_T": 0.022, "site_moments_μB": {"Pd": 0.06, "As1": 0.07, "As2": 0.04}, "spin_polarisation_at_fermi_level_percent": -6, "list_of_orders": [{"order": "parallel spins", "energy_meV_per_magnetic_atom": 0}, {"order": "no moments", "energy_meV_per_magnetic_atom": 1.5}]}, "structure": {"cell": {"a": 6.22, "b": 5.749, "c": 6.69, "beta": 104.92}, "sites": [["Rb", "1a", 0, 0, 0], ["Rb", "1a", 0.37, 0, 0.6777], ["Rb", "1b", 0.092, 0.5, 0.3476], ["Na", "1b", 0.7018, 0.5, 0.6236], ["Pd", "2c", 0.5481, 0.2477, 0.213], ["As", "1a", 0.8049, 0, 0.455], ["As", "1b", 0.3896, 0.5, 0.9263]], "relaxed_in": "r²SCAN+rVV10", "starting_structure": "a calculated one from the Open Quantum Materials Database"}, "ground_state": {"method": "r²SCAN+rVV10", "program": "dft", "energy_above_hull_meV_per_atom": 52}, "notes_on_the_results": {"notes": ["By their coarse meshes of k-points, the list's energies can be several meV off.", "The polarisation is averaged over about 0.1 eV, and is negative since it favours the minority spin.", "The magnetic order is undecided, since the lowest states are too close to rank with confidence. One of them has no moments, and the values are for another. DFT often gives a metal weak moments that the real one lacks, so this one's may not be real.", "No state is clearly lower than this one, of those found from seven collinear starts. The list's distances and energies, per Pd, are from rougher runs with fewer k-points, on the structure relaxed from parallel spins. With the full k-points, and relaxed only where that promised a gain, the best other state lies 1.9 meV per Pd higher. Most of the moment lies outside the spheres of the atoms that count as magnetic, so these energies aren't couplings between those atoms' spins. One rougher run, whose opposed spins are slight within the atomic spheres, ended 0.5 meV per Pd below parallel spins, and isn't counted among the other states."]}}